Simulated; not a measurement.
{"material": "amorphous SiO₂/largely crystalline HfO₂ with an oxide layer of 50% Ce and 50% Gd, at 10.9×10¹⁴ cations/cm²", "family": "thinner and thicker dipole layers between amorphous silica and largely crystalline hafnia", "design": {"dopant": "Ce", "codopant": "Gd", "share": 50, "cations": 12}, "added_cations_1e14_per_cm2": {"Ce": 5.44, "Gd": 5.44}, "method": "Learned potentials made this structure. NEP89 quenched the two films, and PET-MAD relaxed them, and then, with every mass set to 25 u, melted the middle of the stack at 5000 K, held it at 3200 K for 4.5 ps, cooled it to 1400 K in 9 ps and then to 100 K, and relaxed it. r²SCAN in VASP at 420 eV (PAW, Γ point, dipole correction) then relaxed it for up to 12 steps, towards 0.12 eV/Å. Atoms tagged 0 stayed where the potentials put them, and those tagged 2 moved as one body. A threshold shift is the vacuum step of a blank, which is the same stack with a layer of HfO₂, less this stack's. The learned potential is poor for open 4f shells, so it melted Y in place of Gd, and only the DFT relaxation tells the two apart. There Gd is trivalent, with its 4f electrons held in the core, so their levels are left out of the gap. Our DFT code has no PAW file of Eu, Gd or Yb with 4f in the core, so VASP calculated these cells. The undoped ones are our DFT code's. The blank's layer has as many cations as this one. What HSE06 adds to the blank is taken from a blank with eight. No cell was tested for whether bonds still join the silica to the hafnia.", "check_against_measurements": "At this dose the method failed its check. With La, Al and Y, mean shifts from the blank were 0.37 V off, where predicting no shift gives 0.29, though the three came out in the measured order. From the stack with no layer, which wasn't the check's zero, they were 0.20 V off. The measured values were interpolated or scaled from other doses, and the other elements and quantities are unchecked at this one. No measured shift was compared for Ce. Measured with Gd alone, in other stacks: about −0.35 V from a cap of unknown dose, though +0.11 V without the gate's silicon overlayer (Caraveo-Frescas et al., Applied Physics Letters, 2012).", "limits": "There is no silicon channel, gate metal or fixed charge, and the layer was put at the interface by hand. The potentials have no explicit long-range electrostatics. PET-MAD's energies favour large dipoles more than r²SCAN's do, so it probably exaggerates differences between layers. The slab's free faces can set its gap. The melt's height is fixed by an assumed volume for each oxide, which the added thickness mostly repeats.", "note": "This is one small glass. Its step scatters from glass to glass by 0.6 to 1.2 V, depending on the layer, so only the mean of many is a prediction. A state's shares are of its weight inside VASP's PAW spheres, and another division would give other shares.", "zero_of_the_shifts": "The blank only adds HfO₂ to HfO₂, which should shift nothing, yet its vacuum step lies 0.41 ± 0.05 V from that of the stack with no layer, for an unknown cause. So the zero of these shifts is unsure by about that much, and those from the blank were mostly more negative than the measured ones.", "threshold_shift_of_all_cells_V": {"mean": -0.702, "standard_error": 0.07, "cells": 125, "mean_from_the_stack_with_no_layer": -0.285}, "r2SCAN": {"vacuum_step_hafnia_less_silica_eV": -1.208, "slab_gap_eV": 1.521, "highest_filled_state_shares": {"O": 0.88, "Si": 0.0, "Hf": 0.04, "Ce": 0.08, "Gd": 0.0}, "lowest_empty_state_shares": {"O": 0.02, "Si": 0.0, "Hf": 0.0, "Ce": 0.98, "Gd": 0.0}, "threshold_shift_V": 0.066, "largest_force_left_eV_per_angstrom": 0.186, "dopants": {"Ce": {"effective_coordination_number": 5.72, "oxygen_bond_angstrom": 2.277, "share_of_its_oxygens_on_Si": 0.33, "share_of_its_oxygens_on_Hf": 0.67}, "Gd": {"effective_coordination_number": 5.76, "oxygen_bond_angstrom": 2.313, "share_of_its_oxygens_on_Si": 0.4, "share_of_its_oxygens_on_Hf": 0.5}}, "Si_O_Si_bridges": 40, "oxygens_on_one_Si": 16, "O_O_bonds": 0}, "structure_from_the_learned_potentials": {"cell_angstrom": [10.5, 10.5, 31.0], "elements": "O O O O O O Si O Si Si Si O O O O O Si Si Si O O O O O O Si Si Si O O O Si O O O O Si O O O O Si O O O O Si Si O O Si Si O O Si O O O O O Si Si Si Si O O O Si O O O Si O O Hf O O Hf O Hf O O O Hf O Hf O O O O Hf O Hf Hf Hf Hf O O O O O O Hf O O O Hf O Hf O O O O Hf O O Hf Hf O O O Hf O O Hf O Hf O O O Hf Hf O O O Hf Hf O O O O Hf O O O O O O O Ce O O Ce O O O O Gd O O Gd O O Gd Gd O Gd Ce O O Gd Ce O O O Ce Ce", "tags": "101110011011010001010010011000100001011110010000100011110011111001010101211122122221221112212111211211222111121122221212211221122111221221112221111111111111111111111111111111111", "positions_angstrom": [[8.024, 2.676, 9.86], [5.072, 6.774, 6.536], [5.3, 6.598, 10.248], [7.673, 4.889, 11.324], [6.494, 6.519, 18.259], [7.881, 7.636, 6.199], [1.552, 8.604, 6.541], [5.322, 9.142, 10.295], [4.967, 5.12, 9.476], [4.148, 9.952, 6.374], [0.311, 9.79, 11.718], [4.391, 4.373, 10.754], [2.979, 3.093, 6.443], [3.773, 9.404, 12.527], [3.766, 5.393, 8.266], [9.77, 1.144, 8.631], [4.413, 2.364, 6.675], [7.723, 9.677, 11.219], [8.202, 1.289, 9.034], [6.517, 4.686, 9.027], [1.189, 4.68, 8.025], [5.832, 3.13, 6.367], [4.904, 8.037, 14.401], [2.469, 7.542, 7.406], [9.342, 5.638, 5.478], [1.84, 7.312, 11.14], [3.882, 9.475, 10.945], [9.357, 4.074, 5.924], [6.7, 7.83, 8.39], [0.802, 9.751, 7.405], [1.103, 6.449, 9.996], [0.252, 5.694, 8.886], [4.373, 0.968, 5.826], [9.897, 6.681, 7.886], [2.63, 5.498, 5.943], [7.584, 8.089, 10.758], [3.447, 0.871, 8.828], [0.751, 8.22, 11.959], [0.622, 10.056, 10.132], [7.998, 4.036, 13.699], [9.972, 8.703, 14.698], [7.42, 2.819, 6.647], [1.883, 1.278, 8.644], [4.623, 5.113, 14.492], [0.444, 3.66, 5.837], [4.423, 2.023, 8.263], [1.805, 4.212, 6.568], [0.62, 0.262, 8.644], [0.876, 0.199, 12.908], [3.784, 10.035, 7.966], [9.432, 7.019, 6.345], [6.34, 7.835, 6.813], [6.804, 9.839, 12.507], [9.485, 4.886, 9.569], [6.225, 7.877, 9.906], [1.564, 7.841, 18.486], [8.34, 2.939, 5.238], [7.462, 1.465, 7.58], [3.965, 0.031, 14.907], [3.592, 0.468, 10.388], [7.61, 3.654, 15.226], [7.988, 5.415, 12.825], [2.771, 8.792, 17.979], [3.541, 6.37, 6.991], [8.438, 3.956, 7.322], [7.616, 0.08, 9.886], [2.795, 9.296, 5.669], [7.967, 4.308, 9.838], [5.598, 9.187, 6.249], [2.884, 8.306, 10.394], [0.24, 7.899, 5.802], [3.722, 9.144, 14.14], [7.768, 3.079, 23.743], [7.673, 7.532, 15.955], [3.09, 6.546, 21.561], [1.456, 6.048, 20.544], [7.767, 10.08, 23.744], [3.929, 1.325, 24.241], [3.773, 7.678, 17.306], [1.264, 6.574, 25.336], [7.811, 1.327, 25.701], [10.296, 6.576, 23.942], [10.295, 3.076, 23.944], [7.709, 3.133, 21.589], [2.558, 4.825, 25.712], [1.264, 3.074, 25.336], [9.135, 7.918, 18.023], [9.023, 10.157, 20.03], [2.238, 10.154, 17.278], [7.811, 4.827, 25.699], [6.518, 3.074, 25.33], [1.355, 9.78, 20.844], [9.181, 4.825, 24.228], [0.463, 4.047, 16.241], [8.181, 9.382, 16.97], [7.633, 9.896, 21.483], [0.118, 1.325, 25.756], [1.402, 1.99, 15.928], [8.634, 1.24, 22.102], [5.372, 1.324, 25.762], [7.733, 4.169, 18.312], [2.754, 1.369, 19.94], [1.264, 10.074, 25.336], [0.117, 4.826, 25.758], [2.518, 6.578, 23.754], [10.311, 4.731, 18.257], [10.37, 4.652, 20.288], [1.159, 3.267, 21.169], [3.109, 3.041, 21.314], [10.294, 10.074, 23.945], [4.163, 1.979, 17.154], [3.923, 1.391, 22.16], [5.042, 10.075, 23.949], [6.518, 6.574, 25.33], [2.559, 1.328, 25.713], [5.371, 8.324, 25.761], [5.559, 8.15, 19.169], [9.181, 1.325, 24.229], [0.403, 1.647, 18.731], [2.516, 3.079, 23.753], [7.769, 6.579, 23.743], [7.922, 6.512, 21.61], [6.931, 7.973, 20.658], [2.559, 8.327, 25.71], [3.931, 8.324, 24.239], [7.373, 0.796, 17.687], [8.544, 6.029, 17.388], [5.371, 4.824, 25.761], [7.81, 8.326, 25.698], [9.205, 2.935, 20.242], [3.616, 10.208, 21.081], [2.343, 1.683, 17.873], [0.117, 8.324, 25.758], [5.042, 3.075, 23.949], [4.458, 5.015, 17.186], [6.518, 10.074, 25.331], [9.182, 8.325, 24.228], [3.743, 9.306, 19.223], [8.966, 8.353, 22.098], [3.663, 3.98, 19.659], [5.043, 6.574, 23.947], [3.929, 4.824, 24.24], [2.516, 10.081, 23.754], [3.8, 4.811, 22.162], [5.684, 10.086, 20.837], [9.264, 6.371, 13.108], [2.084, 3.793, 17.483], [6.71, 6.384, 13.194], [9.196, 9.777, 11.882], [8.826, 2.087, 18.018], [9.759, 0.158, 16.725], [7.258, 5.068, 15.966], [0.266, 1.09, 20.789], [6.361, 2.576, 20.313], [10.036, 5.857, 15.974], [1.731, 4.805, 14.951], [9.135, 4.764, 22.1], [10.35, 8.269, 19.839], [9.047, 3.134, 15.935], [3.706, 8.381, 22.07], [0.714, 6.819, 14.158], [6.704, 4.986, 21.195], [7.391, 10.004, 15.196], [4.591, 5.773, 12.445], [3.636, 3.632, 15.688], [2.242, 8.554, 14.589], [5.658, 0.664, 16.13], [5.497, 6.567, 15.932], [2.469, 6.427, 12.33], [6.391, 2.621, 15.398], [2.712, 5.765, 18.385], [7.835, 8.418, 13.87], [9.236, 6.35, 20.113], [4.218, 6.628, 19.9], [6.179, 9.165, 17.613], [5.786, 4.372, 19.117], [0.807, 10.4, 15.15]]}, "structure_after_r2SCAN": {"cell_angstrom": [10.5, 10.5, 31.0], "elements": "O O O O O O Si O Si Si Si O O O O O Si Si Si O O O O O O Si Si Si O O O Si O O O O Si O O O O Si O O O O Si Si O O Si Si O O Si O O O O O Si Si Si Si O O O Si O O O Si O O Hf O O Hf O Hf O O O Hf O Hf O O O O Hf O Hf Hf Hf Hf O O O O O O Hf O O O Hf O Hf O O O O Hf O O Hf Hf O O O Hf O O Hf O Hf O O O Hf Hf O O O Hf Hf O O O O Hf O O O O O O O Ce O O Ce O O O O Gd O O Gd O O Gd Gd O Gd Ce O O Gd Ce O O O Ce Ce", "tags": "101110011011010001010010011000100001011110010000100011110011111001010101211122122221221112212111211211222111121122221212211221122111221221112221111111111111111111111111111111111", "positions_angstrom": [[8.022, 2.676, 9.84], [5.072, 6.774, 6.536], [5.317, 6.569, 10.225], [7.606, 4.849, 11.269], [6.525, 6.216, 18.193], [7.881, 7.636, 6.199], [1.552, 8.604, 6.541], [5.33, 9.118, 10.296], [4.969, 5.098, 9.45], [4.148, 9.952, 6.374], [0.311, 9.747, 11.698], [4.408, 4.328, 10.717], [2.979, 3.093, 6.443], [3.729, 9.334, 12.488], [3.766, 5.393, 8.266], [9.77, 1.144, 8.631], [4.413, 2.364, 6.675], [7.721, 9.66, 11.232], [8.202, 1.289, 9.034], [6.514, 4.68, 8.963], [1.189, 4.68, 8.025], [5.832, 3.13, 6.367], [4.789, 7.701, 14.204], [2.469, 7.542, 7.406], [9.342, 5.638, 5.478], [1.851, 7.294, 11.11], [3.875, 9.449, 10.914], [9.357, 4.074, 5.924], [6.7, 7.83, 8.39], [0.802, 9.751, 7.405], [1.118, 6.432, 9.978], [0.252, 5.694, 8.886], [4.373, 0.968, 5.826], [9.897, 6.681, 7.886], [2.63, 5.498, 5.943], [7.599, 8.069, 10.752], [3.447, 0.871, 8.828], [0.736, 8.173, 11.915], [0.618, 10.048, 10.123], [7.947, 3.817, 13.589], [9.978, 8.47, 14.638], [7.42, 2.819, 6.647], [1.883, 1.278, 8.644], [4.737, 4.857, 14.408], [0.444, 3.66, 5.837], [4.423, 2.023, 8.263], [1.805, 4.212, 6.568], [0.62, 0.262, 8.644], [0.895, 0.136, 12.894], [3.784, 10.035, 7.966], [9.432, 7.019, 6.345], [6.34, 7.835, 6.813], [6.809, 9.748, 12.533], [9.479, 4.887, 9.565], [6.233, 7.854, 9.906], [1.558, 7.57, 18.314], [8.34, 2.939, 5.238], [7.462, 1.465, 7.58], [4.005, -0.252, 14.894], [3.606, 0.457, 10.384], [7.635, 3.415, 15.132], [8.004, 5.237, 12.786], [2.776, 8.516, 17.823], [3.541, 6.37, 6.991], [8.438, 3.956, 7.322], [7.627, 0.089, 9.916], [2.795, 9.296, 5.669], [7.956, 4.303, 9.782], [5.598, 9.187, 6.249], [2.879, 8.289, 10.341], [0.24, 7.899, 5.802], [3.695, 8.914, 14.066], [7.772, 2.704, 23.575], [7.698, 7.27, 15.904], [3.085, 6.185, 21.428], [1.418, 5.773, 20.429], [7.771, 9.705, 23.575], [3.933, 0.95, 24.072], [3.762, 7.404, 17.12], [1.267, 6.199, 25.167], [7.815, 0.952, 25.532], [10.299, 6.201, 23.773], [10.298, 2.701, 23.775], [7.705, 2.778, 21.431], [2.562, 4.45, 25.543], [1.268, 2.699, 25.168], [9.169, 7.613, 17.941], [9.061, 9.788, 19.922], [2.255, 9.912, 17.175], [7.815, 4.451, 25.53], [6.522, 2.698, 25.162], [1.406, 9.468, 20.746], [9.185, 4.45, 24.059], [0.493, 3.781, 16.128], [8.168, 9.068, 16.958], [7.653, 9.51, 21.343], [0.121, 0.949, 25.588], [1.349, 1.716, 15.858], [8.652, 0.882, 21.942], [5.375, 0.948, 25.593], [7.776, 3.834, 18.176], [2.772, 1.032, 19.809], [1.268, 9.698, 25.168], [0.121, 4.451, 25.589], [2.521, 6.203, 23.586], [10.383, 4.381, 18.143], [10.382, 4.296, 20.164], [1.191, 2.937, 21.006], [3.135, 2.682, 21.158], [10.298, 9.699, 23.776], [4.182, 1.729, 17.105], [3.918, 1.018, 22.008], [5.046, 9.699, 23.78], [6.522, 6.198, 25.161], [2.562, 0.953, 25.544], [5.374, 7.948, 25.593], [5.55, 7.844, 19.129], [9.185, 0.95, 24.06], [0.427, 1.346, 18.629], [2.52, 2.704, 23.584], [7.772, 6.203, 23.574], [7.934, 6.129, 21.462], [6.961, 7.606, 20.56], [2.563, 7.952, 25.541], [3.934, 7.949, 24.07], [7.382, 0.459, 17.718], [8.564, 5.737, 17.336], [5.375, 4.449, 25.592], [7.814, 7.951, 25.529], [9.203, 2.604, 20.088], [3.591, 9.841, 20.954], [2.363, 1.432, 17.797], [0.12, 7.948, 25.59], [5.046, 2.699, 23.78], [4.493, 4.744, 17.079], [6.522, 9.698, 25.162], [9.186, 7.949, 24.059], [3.727, 8.964, 19.104], [8.992, 7.972, 21.946], [3.653, 3.652, 19.515], [5.046, 6.198, 23.778], [3.933, 4.449, 24.071], [2.52, 9.705, 23.585], [3.794, 4.449, 22.005], [5.688, 9.653, 20.657], [9.333, 6.119, 13.027], [2.125, 3.478, 17.338], [6.789, 6.256, 13.236], [9.198, 9.736, 11.893], [8.849, 1.79, 17.84], [9.715, -0.117, 16.7], [7.296, 4.816, 15.898], [0.251, 0.756, 20.653], [6.338, 2.233, 20.194], [10.056, 5.578, 15.916], [1.794, 4.567, 14.895], [9.164, 4.41, 21.95], [10.384, 7.87, 19.766], [9.094, 2.881, 15.77], [3.712, 8.008, 21.925], [0.749, 6.578, 14.094], [6.724, 4.624, 21.055], [7.422, 9.738, 15.193], [4.622, 5.728, 12.442], [3.706, 3.341, 15.544], [2.206, 8.375, 14.524], [5.676, 0.383, 16.131], [5.553, 6.347, 15.854], [2.476, 6.384, 12.285], [6.442, 2.358, 15.376], [2.687, 5.48, 18.231], [7.918, 8.239, 13.789], [9.184, 5.939, 19.911], [4.212, 6.303, 19.768], [6.171, 8.828, 17.552], [5.776, 4.048, 18.959], [0.785, 10.175, 15.102]]}, "run_times": ["melt and quench of 2 cells with the learned potential PET-MAD, 64 runs (177 atoms): 2,506 to 5,642 s each on 4 vCPUs (AMD EPYC, Intel Xeon).", "r²SCAN relaxation in VASP, 128 runs (177 atoms): 2,319 to 20,330 s each on 16 vCPUs (AMD EPYC, Intel Xeon).", "HSE06 single point in VASP, 4 runs (177 atoms): 1,984 to 5,320 s each on 16 vCPUs (AMD EPYC)."]}